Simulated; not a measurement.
{"formula": "Sc11Mg9Rh4", "space_group": "Cmmm", "property": "Bader charges", "method": {"name": "r²SCAN, with Bader's analysis of the density", "program": "our DFT code", "known_error": "In our tests on over 100 crystals, our DFT code's and VASP's mean charges of an element differed by 0.01 e in the median, and by about 0.3 e at most, in perchlorates, where our DFT code's match a calculation with all the electrons."}, "notes": ["Sites are numbered by element in the order of the structure's list, and are given only where an element's atoms differ by 0.05 e or more.", "A Bader charge is not an oxidation state: in a salt it's usually smaller, and in an alloy it also counts how the atoms share the space.", "Our own script averages the atoms' charges, and gives any maximum of the density on a bond between two like atoms of a non-metal or metalloid to those atoms.", "Electrons between the atoms, as in an electride, count as an atom's unless the density has a maximum there."], "caution": "Some of these results are doubtful; see the notes after them.", "values": {"mean_charges_e": {"Sc": 1.17, "Mg": null, "Rh": -3.02}, "charges_of_unlike_sites_e": {"Sc1": 0.73, "Sc2": 1.45, "Sc3": 0.84, "Sc4": 1.46, "Sc5": 1.17}, "mean_basin_volumes_Å3": {"Sc": 15.3, "Mg": 19.7, "Rh": 36.6}, "electrons_outside_the_atoms_per_formula_unit": null}, "structure": {"cell": {"a": 13.957, "b": 21.03, "c": 3.457}, "sites": [["Sc", "2a", 0, 0, 0], ["Sc", "4g", 0.3069, 0, 0], ["Sc", "4i", 0, 0.1549, 0], ["Sc", "4i", 0, 0.3672, 0], ["Sc", "8p", 0.2459, 0.3348, 0], ["Mg", "2c", 0.5, 0, 0.5], ["Mg", "8q", 0.11, 0.2554, 0.5], ["Mg", "8q", 0.1448, 0.0731, 0.5], ["Rh", "8q", 0.1434, 0.4019, 0.5]], "relaxed_in": "r²SCAN", "starting_structure": "a calculated one from the Alexandria database"}, "ground_state": {"method": "r²SCAN", "program": "our DFT code", "energy_above_hull_meV_per_atom": 8, "magnetic_order": "ferromagnetic", "kind_of_order_is_decided_in_this_method": false}, "notes_on_the_results": {"notes": ["The density has maxima away from the nuclei, whose 1.64 electrons per formula unit belong to no atom.", "Some are so faint that a small change of the density could remove them. Mg has +0.09 e with them and about −0.09 without, so its charge is not settled.", "The basins leave out 3% of the cell, where the density is under 0.001 electrons per bohr³ or belongs to no atom.", "The remaining notes are on the crystal's structure and ground state.", "The magnetic order is undecided, since the lowest states are too close to rank with confidence. DFT often gives a metal weak moments that the real one lacks, so this one's may not be real."]}, "run_times": {"this_property": ["Our DFT code, r²SCAN single point with Bader charges (24 atoms, 168 k-points, spin-polarised): 82 s on 16 vCPUs (AMD EPYC)."]}}